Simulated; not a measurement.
{"formula": "C5H3Br2Cl2HgN", "space_group": "P2_1/c", "property": "Bader charges", "method": {"name": "r²SCAN+rVV10, with Bader's analysis of the density", "program": "our DFT code", "known_error": "In our tests on over 100 crystals, our DFT code's and VASP's mean charges of an element differed by 0.01 e in the median, and by about 0.3 e at most, in perchlorates, where our DFT code's match a calculation with all the electrons."}, "notes": ["Sites are numbered by element in the order of the structure's list, and are given only where an element's atoms differ by 0.05 e or more.", "A Bader charge is not an oxidation state: in a salt it's usually smaller, and in an alloy it also counts how the atoms share the space.", "Our own script averages the atoms' charges, and gives any maximum of the density on a bond between two like atoms of a non-metal or metalloid to those atoms.", "The values leave out spin–orbit coupling.", "The remaining notes are on the crystal's structure and ground state.", "In a crystal of molecules, the gap in r²SCAN+rVV10 was typically 35 to 45% narrower than by G₀W₀ in our tests."], "values": {"mean_charges_e": {"Hg": 0.75, "C": 0.28, "N": -1.3, "H": 0.12, "Br": -0.4, "Cl": -0.21}, "charges_of_unlike_sites_e": {"C1": 0.06, "C2": 0.6, "C3": 0.08, "C4": 0.07, "C5": 0.6}, "mean_basin_volumes_Å3": {"Hg": 23.3, "C": 9.6, "N": 14.6, "H": 6.0, "Br": 36.7, "Cl": 30.1}}, "structure": {"cell": {"a": 3.997, "b": 17.559, "c": 13.548, "beta": 88.72}, "sites": [["Hg", "4e", 0.1403, 0.2342, 0.0527], ["C", "4e", 0.0232, 0.5147, 0.7366], ["C", "4e", 0.083, 0.5889, 0.8845], ["C", "4e", 0.1376, 0.5219, 0.8321], ["C", "4e", 0.1457, 0.0765, 0.8023], ["C", "4e", 0.1949, 0.1422, 0.7466], ["N", "4e", 0.0806, 0.1471, 0.6551], ["H", "4e", 0.0637, 0.037, 0.1946], ["H", "4e", 0.1708, 0.5959, 0.9591], ["H", "4e", 0.3278, 0.191, 0.7754], ["Br", "4e", 0.2288, 0.7258, 0.0845], ["Br", "4e", 0.5294, 0.164, 0.163], ["Cl", "4e", 0.2993, 0.071, 0.9201], ["Cl", "4e", 0.3421, 0.0528, 0.3867]], "relaxed_in": "r²SCAN+rVV10", "starting_structure": "a measured one from the Crystallography Open Database"}, "ground_state": {"method": "r²SCAN+rVV10", "program": "our DFT code", "energy_above_hull_meV_per_atom": 223, "magnetic_order": "none"}, "notes_on_the_results": {"notes": ["The remaining notes are on the crystal's structure and ground state.", "Its volume ends 5% smaller than in the measured structure from which it began. The calculation leaves out thermal and zero-point expansion."]}, "run_times": {"this_property": ["Our DFT code, r²SCAN+rVV10 single point with Bader charges (56 atoms, 56 k-points): 43 s on 16 vCPUs (Intel Xeon)."]}}